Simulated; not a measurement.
{"formula": "Zr2TiZn2", "space_group": "Cmmm", "property": "altermagnetism and spin splitting", "method": {"name": "r²SCAN", "program": "dft", "known_error": "Its classing of a given order agreed with a second analysis for all 137 antiferromagnets in our tests, so it is as sure as the calculated order and structure."}, "notes": ["The remaining notes are on the crystal's structure and ground state.", "r²SCAN can give a metal moments that are too large, or that the real one lacks, and can choose the wrong order."], "values": {"is_altermagnet": false, "largest_spin_moment_within_a_sphere_μB": 1.2}, "structure": {"cell": {"a": 4.123, "b": 13.994, "c": 3.261}, "sites": [["Zr", "4i", 0, 0.1174, 0], ["Ti", "2c", 0.5, 0, 0.5], ["Zn", "4j", 0, 0.2998, 0.5]], "relaxed_in": "r²SCAN", "starting_structure": "a calculated one from the Alexandria database"}, "ground_state": {"method": "r²SCAN", "program": "dft", "energy_above_hull_meV_per_atom": 80, "magnetic_order": "antiferromagnetic"}, "notes_on_the_results": {"notes": ["In the calculated order, spins are opposed in all of the Ti–Ti pairs at 3.26 Å and in all at 4.12 Å. The real crystal's pattern can be another.", "It isn't an altermagnet, since a translation takes one spin's atoms to the other's, which makes the two spins' bands the same at every k-point. None of the orders that were searched is one."]}}